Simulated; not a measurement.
{"step": "SiH2SiH2* → 2 SiH2*", "face": "IrSi(011)", "about": "Part of a network of reactions for the thermal atomic layer deposition of IrSi on itself. The slab was cut from the crystal at rev-vdW-DF2's lattice (a = 5.556, b = 3.295, c = 6.265 Å), and is 7.4 Å thick, with its lowest 50% of atoms held and Si outermost. In rev-vdW-DF2 it had the lowest surface energy, by only 1 to 3%, of 38 endings of 9 low-index faces that aren't polar, each in its smallest cell, at chemical potentials midway between those of the film's equilibria with its two neighbouring solids. In rev-vdW-DF2's tests of this slab with Cl, CO and an adatom, a finer k-mesh than the energies' moved an energy of adsorption by up to 0.03 eV (1.6%), and more held layers by 0.07 eV (4.1%), where the percentages are of those energies' mean size.", "method": "Plane-wave PAW DFT in our DFT code. rev-vdW-DF2 made the structures and vibrations, from starts that learned potentials proposed, and r²SCAN+rVV10, optB88-vdW and RPBE are single points on those structures. optB88-vdW is close kin to rev-vdW-DF2, so their agreement shows little, and RPBE has no dispersion, so it binds large fragments too weakly. A star marks what is adsorbed. Each fragment is alone in its cell on a clean face, where a film that grows is crowded and rough. Energies are electronic, with no zero-point energy unless they say so. The slab is Ir48Si48, with its lowest 48 atoms held, in a cell of 1.57 nm² by 22.5 Å, with a dipole correction. Its k-mesh is 2×2 shifted for structures and 2×2 shifted for energies, which are extrapolated from a Gaussian smearing of 0.2 eV. Each energy had a search for lower electronic states. rev-vdW-DF2's also tested for a magnet, and the other methods have spin only where it found one. Wavenumbers are with the slab held still, so by the reduced mass the stretch of a bond to one of its atoms is too low, by up to about half where that atom is much the lighter. Reactants and products are each at their lowest found, and apart, from runs that aren't among those timed here. Atoms count as bonded within 1.22 times the sum of their covalent radii plus 0.1 Å, and hollows of different stacking aren't told apart.", "search": "The learned potential PET-MAD began 18 scans and 40 guesses with the bonds half made, and refined the lowest, which it also tried at 24 other places. Another learned potential climbed from 32 copies of the lowest tops. DFT tried 2 of the lowest paths, and a lower one may exist. Moves between sites and conformers are taken to be faster than the step. One calculator jumped between all these structures, which is the likely cause of any warning on its trajectory's energy.", "known_errors": ["Against 15 barriers of small molecules on Ru, Rh, Ir and NiAl, derived from measurements (three are those of functionals that match molecular beams, one of them RPBE), the mean absolute error was 0.41 eV (46% of the mean size) in rev-vdW-DF2, 0.50 (55%) in r²SCAN+rVV10, 0.35 (39%) in optB88-vdW and 0.16 (18%) in RPBE. On average rev-vdW-DF2 put the 7 from the gas 0.56 eV (77%) too low, the 5 splittings on the surface 0.29 eV (31%) too low and the 3 recombinations 0.28 eV (22%) too high. In rev-vdW-DF2, 29 differences between them of over 0.2 eV (0.87 on average) were 58% off, and 86% had the right sign. So rev-vdW-DF2 missed our pass mark (0.2 eV and 25%, with differences under 50% off and 85% right in sign). RPBE met it. Trends between faces are barely tested. No measured case had a halogen, a precursor or a large ligand, or was on Mo or a silicide.", "A random 162 steps were searched again on PET-MAD alone, about three times as hard and from another seed. In rev-vdW-DF2 its top was over 0.1 eV lower (about 14% of a typical barrier) in 24, and that much higher in 11. Only 10 of the lower ones were converged saddles that lead to the products, and those were at most 0.5 eV lower.", "As a test of the program alone, VASP made r²SCAN+rVV10 single points on the same structures for 1099 steps of smaller fragments without spin. Its barriers differed from our DFT code's by a mean 0.004 eV (0.6% of their mean size), and by at most 0.03."], "outcome": "The top is a saddle that was converged on DFT's forces, with a negative curvature along its mode. DFT relaxations from its two sides gave the structures before and after it. Those could stop at 0.05 eV/Å, so either may be a shelf and no true minimum.", "top_above_the_reactants_eV": {"rev-vdW-DF2": 0.5, "r²SCAN+rVV10": 0.47, "optB88-vdW": 0.54, "RPBE": 0.52, "range": "0.07 eV, 14% of their mean size (0.07 eV without RPBE)"}, "reaction_energy_eV": {"rev-vdW-DF2": -0.88, "r²SCAN+rVV10": -1.01, "optB88-vdW": -0.81, "RPBE": -0.71, "range": "0.30 eV, 35% of their mean size (0.20 eV without RPBE)", "signs": "agree"}, "rates": {"about": "By transition-state theory, at kT/h over the highest in free energy of the top and the two sides, with no tunnelling, diffusion or count of equivalent paths. Where two fragments meet, a constant is per site, and is to be multiplied by both coverages. The adsorbate's atoms vibrate harmonically on a rigid slab, with imaginary modes and those under 50 cm⁻¹ raised to that, which understates the entropy of what is loosely bound.", "°C": [200, 300, 400], "forward": {"rev-vdW-DF2_zero_point_change_to_the_top_eV": -0.02, "rev-vdW-DF2_prefactor_over_the_top_at_300_°C_per_s": "4.0e+12", "log10_rate_constant_per_s": {"rev-vdW-DF2": [7.5, 8.5, 9.1], "r²SCAN+rVV10": [7.9, 8.7, 9.3], "optB88-vdW": [7.0, 8.0, 8.7], "RPBE": [7.3, 8.3, 8.9], "range": [0.9, 0.7, 0.6], "range_without_RPBE": [0.9, 0.7, 0.6]}}, "backward": {"rev-vdW-DF2_zero_point_change_to_the_top_eV": -0.03, "rev-vdW-DF2_prefactor_over_the_top_at_300_°C_per_s": "3.6e+12", "log10_rate_constant_per_s": {"rev-vdW-DF2": [-1.8, 0.8, 2.5], "r²SCAN+rVV10": [-2.9, -0.2, 1.7], "optB88-vdW": [-1.6, 0.9, 2.6], "RPBE": [-0.3, 2.0, 3.6], "range": [2.6, 2.2, 1.9], "range_without_RPBE": [1.3, 1.1, 0.9]}}}, "in_rev-vdW-DF2": {"apart": {"SiH2SiH2*": "Si to 2 Ir; Si to 1 Ir and 1 Si", "SiH2*": "Si to 2 Ir"}, "along_the_path": {"before": {"eV_against_the_top_on_the_structures_mesh": -0.49, "parting_Si1–Si4_Å": 2.79, "bonded": "Si to 1 Ir and 1 Si; Si to 2 Ir"}, "top": {"eV_against_the_top_on_the_structures_mesh": 0.0, "parting_Si1–Si4_Å": 3.25, "bonded": "Si to 2 Ir and 2 Si; Si to 2 Ir"}, "after": {"eV_against_the_top_on_the_structures_mesh": -1.06, "parting_Si1–Si4_Å": 4.89, "bonded": "Si to 2 Ir and 1 Si; H to 1 Ir; Si to 2 Ir"}}, "at_the_top": {"bonds_to_the_slab_Å": {"Si1–Si(s)": [2.33, 2.54], "Si1–Ir(s)": [2.67, 2.94], "Si4–Ir(s)": [2.36, 2.39]}, "own_bonds_Å": {"Si1–H2": 1.5, "Si1–H3": 1.5, "Si4–H5": 1.5, "Si4–H6": 1.5}, "bader_charge_e": 0.98, "bader_charges_e": {"Si1": 1.47, "H2": -0.6, "H3": -0.63, "Si4": 2.03, "H5": -0.65, "H6": -0.64}, "work_function_eV": {"clean": 4.95, "with_it": 4.9}, "d_band_centre_of_the_bonded_atoms_when_clean_eV": -2.1, "largest_move_of_a_slab_atom_Å": 0.23, "wavenumbers_cm-1": "96i 87 149 249 292 359 397 463 491 507 526 629 921 950 2061 2079 2101 2124", "structure_Å": "Si1 0.00 0.00 1.73; H2 1.36 -0.17 2.33; H3 -0.91 0.30 2.89; Si4 -2.76 1.67 1.32; H5 -3.67 0.74 2.08; H6 -2.11 2.57 2.32; Ir(s) 1.14 -0.30 -0.96; Ir(s) -1.44 0.69 -0.41; Si(s) 0.62 1.87 0.13; Si(s) -0.68 -1.60 0.19; Ir(s) -3.48 2.62 -0.72"}}, "doubts": ["Some of these results are doubtful; see the notes after them."], "notes_on_the_results": {"doubts": ["SiH2SiH2* has a pose 0.40 eV lower in rev-vdW-DF2 that counts as broken, though its Si–H distance is only 2.20 Å, so its energy depends on where a bond is taken to end."]}, "run_times": ["a search for a fragment's poses with the learned potential PET-MAD (102 atoms): 336 s on 16 vCPUs (Intel Xeon).", "a search for a step's saddles with the learned potential PET-MAD (102 atoms): 1,288 s on 16 vCPUs (AMD EPYC).", "rev-vdW-DF2 search for a saddle and its ends in our DFT code, with the learned potential PET-MAD choosing the steps, 2 runs (102 atoms): 473 to 663 s each on 16 vCPUs (AMD EPYC).", "rev-vdW-DF2 relaxation of a slab in our DFT code (96 atoms): 55 s on 16 vCPUs (AMD EPYC).", "rev-vdW-DF2 single point on a slab in our DFT code, with a search for lower electronic states, 3 runs (96 to 102 atoms): 24 to 320 s each on 16 vCPUs (AMD EPYC, Intel Xeon).", "r²SCAN+rVV10 single point on a slab in our DFT code, with a search for lower electronic states, 2 runs (96 to 102 atoms): 126 to 160 s each on 16 vCPUs (AMD EPYC).", "optB88-vdW single point on a slab in our DFT code, with a search for lower electronic states, 2 runs (96 to 102 atoms): 24 to 85 s each on 16 vCPUs (AMD EPYC, Intel Xeon).", "RPBE single point on a slab in our DFT code, with a search for lower electronic states, 2 runs (96 to 102 atoms): 22 to 37 s each on 16 vCPUs (AMD EPYC, Intel Xeon).", "searches for saddles and their ends with a learned potential, and not DFT (102 atoms): 29 s on one shared H100.", "rev-vdW-DF2 force constants of an adsorbate by finite differences in our DFT code (102 atoms): 593 s on 16 vCPUs (AMD EPYC)."]}